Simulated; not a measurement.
{"film": "amorphous InGaZnO₄ of low density (5.53 g/cm³)", "defect": "two H in an oxygen vacancy", "method": "Plane-wave PAW DFT in VASP 6.6.1, with the potentials In_d, Ga_d_GW, Zn, O and H, at 450 eV, in a periodic amorphous cell of about 72 metal atoms, made self-consistent at the one k-point (¼, ¼, ¼). Each run begins with a rough one in PBEsol, which in a charged cell gives a BRMIX warning, as it starts from neutral atoms. Every run is a single point at a structure that r²SCAN relaxed in our DFT code, in a cell that a learned potential had quenched. A defect's structure is a minimum from a search about one site. It needn't be the lowest there, nor its charge the stable one. The cell has one defect for about 100 O, and a uniform background cancels any charge. Its O are matched to the perfect film's by the least movement, which also names any vacant site, and a distance from the defect is from the nearest of that site and its H. r²SCAN and LAK are meta-GGAs, and HSE06 is a screened hybrid. A shift is a core electron's binding energy, as XPS sees it, less its element's mean in the perfect cell. An initial-state shift has no hole, and is that of the depth of r²SCAN's 1s level, for the metals too. A shift with the hole comes from the cost in total energy of taking an electron from one atom's O 1s, In 3d, Ga 2p or Zn 2p shell and out of the cell, while the valence electrons relax, without spin, and the atoms and the other core electrons are held. That cost less the 1s level's depth is set against its mean over eight O, or two atoms of that metal, drawn at random from the perfect cell, and the difference is added to the initial-state shift. A defect's cell is aligned with the perfect one on the levels of the half of the atoms that lie furthest from the defect. The atoms described are any hydroxyl's O, the nearest metal to any H on metal and, where electrons are trapped, the nearby metal or pair of metals whose spheres gain most s electrons in r²SCAN. Beside an H, those must also match the metals that hold the electrons in our DFT code. If that leaves no O or no metal, the most changed one is added, which is that within 4 Å whose 1s level the defect moves most, up or down. In, Ga and Zn count as bonded to O within 2.65, 2.35 and 2.5 Å, and to H within 2.45, 2.2 and 2.25, and H to O within 1.3.", "film's_making": "The film is modelled by 8 cubic, periodic and stoichiometric cells of 168 atoms, with no surface and no hydrogen of their own. A learned potential cooled each from a melt, at 10 K/ps from 1,900 to 700 K, in a swollen box that it then released, which left it less dense, with wider voids. r²SCAN relaxed the cells to zero pressure, though a cube keeps a shear stress of about 1 GPa, and aged them: it put a vacancy (neutral, and +2) or a proton at each O, or a hydride beside each metal atom, relaxed, undid that and relaxed again, and kept any form that was over 0.04 eV lower with no O–O or metal–metal bond. A wider search can still find lower ones. A sputtered or ALD film isn't made so, and its structure may differ.", "known_errors": "An initial-state shift can have the wrong sign beside a defect: in our first 450 or so defects, r²SCAN's hole added 0.4 to 1.0 eV at a hydroxyl, and took 0.3 to 1.0 eV from a metal with trapped electrons, 0.2 ± 0.1 from a hydride's metal and 0.1 ± 0.2 from an O beside a vacancy. Beside a charged defect that was alone, with no free carriers, the shifts would be roughly 0.2 eV higher for each positive charge and lower for each negative one, which can be 100% of them, and that isn't added. The few drawn atoms leave the zero of the shifts with a hole unsure by about 0.04 eV, or 8% of a shift of 0.5 eV. In five defects' cells, a cutoff of 600 eV or four k-points moved r²SCAN's shifts by at most 0.01 eV, or 2% of their mean size. Between gases, such shifts were within about 5% of those of PySCF with all electrons, though each metal had only two or three gases. No larger cell was tried, and no second code has repeated a film.", "lab_check": "Against hydroxyls' measured O 1s shifts in eight crystalline hydroxides and oxyhydroxides, r²SCAN's were 14% (0.16 eV) off on average, mostly too small, which passes our bar of 25%. LAK's and HSE06's were 12% off. In amorphous InGaZnO₄, ZnGa₂O₄ and ZnAl₂O₄, seven separations of O 1s from a metal's line, less the same in that metal's own oxide, were 92% (0.23 eV) off in r²SCAN, which misses that bar, though the sources themselves scatter by 0.1 to 0.3 eV. The shifts of metal–metal bonds in GaSe and InSe had the right sign and were 33% too small, but are too few for a test. No shift at a vacancy or a hydride was checked.", "series": "XPS shifts: pairs of H in oxygen vacancies in amorphous InGaZnO₄ of low density (5.53 g/cm³)", "cell": {"name": "cell 3, site 116", "atoms_with_no_defect": "In24 Ga24 Zn24 O96", "side_Å": 13.13, "film's_density_g/cm³": 5.53}, "charge": "+2", "hydrogen_is": "one H on metal and a hydroxyl", "metals_about_the_vacant_site_in_the_perfect_film": "GaZn2", "atoms_within_4_Å_of_the_defect_or_described_below,_by_their_numbers_in_this_cell,_xyz_in_Å": "the vacant site: -0.55 -0.43 -0.43; H 167: 0.00 0.00 0.00; H 168: 1.98 -1.39 1.48; O 119: 2.88 -1.09 1.16; Ga 45: -0.10 -0.01 1.63; O 163: 0.43 -1.74 2.06; Zn 60: 1.07 0.84 -1.09; Zn 65: 1.52 -2.29 3.62; Ga 47: 3.08 -1.80 -0.59; Zn 54: 0.13 -2.65 -1.37; O 104: 1.55 -1.30 -1.53; O 80: 1.28 0.88 2.45; Ga 43: 4.38 -1.11 2.56; O 134: 0.44 2.58 -0.57; O 158: -1.84 0.42 1.98; Ga 35: 2.85 1.26 1.58; O 98: 3.34 -1.74 4.00; O 111: 3.31 -3.57 -0.25; O 100: -0.87 -3.60 -0.13; Zn 53: -1.01 -2.96 1.63; O 112: 4.29 0.75 2.60; O 161: 3.02 1.49 -0.27; O 78: 1.37 1.08 -3.02; O 88: 1.68 -4.26 3.64; O 114: -0.79 -2.72 -3.25; O 85: 5.58 -2.01 1.40; O 156: 4.52 -0.90 -1.29; O 136: -3.03 -2.57 1.65; Ga 41: -0.80 3.89 -0.24; O 96: 0.54 -1.70 5.17", "atoms": [{"line": "O 1s of atom 119", "is": "a hydroxyl's O", "neighbours_(and_how_many_O_each_metal_has)": "Ga at 1.90 Å (4 O), Ga at 2.06 Å (5 O); H at 1.002 Å", "from_the_defect_Å": 1.0, "in_the_perfect_film": "Ga at 1.84 Å (4 O), Ga at 1.92 Å (5 O), Ga at 1.97 Å (5 O)", "moved_from_there_Å": 0.21, "initial-state_shift_in_r²SCAN_eV": 1.21, "of_which_the_change_from_the_perfect_film_eV": 1.36, "shift_with_the_hole_eV": {"r²SCAN": 1.83, "LAK": 1.96, "HSE06": 1.85}}, {"line": "Ga 2p of atom 45", "is": "the nearest metal to an H on metal", "neighbours": "O at 1.83, 1.83 and 1.86 Å; H at 1.64 Å; nearest metal Zn at 3.09 Å", "from_the_defect_Å": 1.64, "in_the_perfect_film": "O at 1.83, 1.83, 1.85 and 1.85 Å; nearest metal Zn at 3.03 Å", "moved_from_there_Å": 0.36, "initial-state_shift_in_r²SCAN_eV": 0.12, "of_which_the_change_from_the_perfect_film_eV": 0.79, "shift_with_the_hole_eV": {"r²SCAN": -0.03, "LAK": -0.06, "HSE06": -0.01}}], "other_atoms_within_4_Å": {"columns": "the atom (and its neighbours), its distance from the defect in Å, its initial-state shift in r²SCAN, and the change in that from the perfect film, in eV", "rows": ["O 163 (GaZn2) 1.70 -0.01 0.59", "Zn 60 (4 O and 1 H, was 3 O) 1.74 0.42 0.35", "Zn 65 (4 O) 2.36 -0.37 0.09", "Ga 47 (4 O) 2.38 0.56 0.61", "Zn 54 (4 O) 2.49 0.18 0.55", "O 104 (InGaZn2, was InGaZn) 2.52 0.85 0.98", "O 80 (Ga2Zn) 2.57 -0.13 0.14", "Ga 43 (5 O) 2.65 0.30 0.28", "O 134 (InGaZn) 2.68 -0.52 -0.05", "O 158 (InGaZn) 2.74 0.11 0.37", "Ga 35 (4 O, was 5 O) 2.80 0.17 0.39", "O 98 (GaZn3) 2.89 0.42 0.24", "O 111 (InGa2) 3.08 0.36 0.16", "O 100 (GaZn2) 3.20 -0.32 0.14", "Zn 53 (4 O) 3.29 -0.21 0.19", "O 112 (Ga2Zn) 3.34 0.15 0.36", "O 161 (InGa2Zn, was InGa2) 3.38 0.84 0.72", "O 78 (InZn3) 3.48 0.29 0.16", "O 88 (InGaZn) 3.60 0.15 0.06", "O 114 (GaZn3) 3.64 0.49 -0.01", "O 85 (InGa2) 3.65 0.24 0.02", "O 156 (InGa2) 3.79 0.50 0.26", "O 136 (InZn3) 3.88 0.03 0.03", "Ga 41 (4 O) 3.98 -0.47 -0.12", "O 96 (GaZn2) 3.98 0.04 0.11"]}, "initial-state_shifts_in_r²SCAN_of_the_cell's_94_O_other_than_a_hydroxyl's": {"mean_change_from_the_perfect_film_of_the_17_within_4_Å_eV": 0.25, "greatest_eV": {"here": 0.85, "at_the_same_sites_in_the_perfect_film": 0.8}, "number_over_+0.8_eV": {"here": 3, "at_the_same_sites_in_the_perfect_film": 1}}, "rough_addition_to_the_shifts_beside_the_defect_if_it_were_alone,_with_no_background_or_free_carriers,_as_a_point_charge_in_the_film's_calculated_static_permittivity_eV": 0.47, "mean_seconds_for_one_hole_on_16_vCPUs,_with_the_last_two_starting_from_r²SCAN's_orbitals": {"the start in PBEsol": 234, "r²SCAN": 419, "LAK": 462, "HSE06": 2551}, "run_times": ["r²SCAN ground state, with core levels and field gradients, in VASP, 2 runs (168 to 169 atoms): 896 to 911 s each on 16 vCPUs (AMD EPYC).", "single points with a core hole in r²SCAN, then LAK, then HSE06, in VASP, 2 runs (169 atoms): 3,311 to 4,022 s each on 16 vCPUs (AMD EPYC, Intel Xeon).", "LAK ground state, with core levels and field gradients, in VASP (169 atoms): 608 s on 16 vCPUs (Intel Xeon).", "HSE06 ground state, with core levels and field gradients, in VASP (169 atoms): 3,447 s on 16 vCPUs (AMD EPYC)."]}